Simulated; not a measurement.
{"formula": "KNaS2O7", "space_group": "P-1", "property": "infrared spectrum", "method": {"name": "r²SCAN, from the harmonic vibrations at Γ and the Born charges", "program": "dft", "known_error": "In our tests of r²SCAN on 200 measured infrared and Raman lines of 41 crystals, half of the frequencies were within 1.6% and nine in ten within 7%, soft ones worst, but no intensity was compared with a measurement."}, "notes": ["By symmetry, the optical modes are 33Ag, seen in Raman spectra alone; and 30Au, seen in infrared spectra alone.", "Only a few kinds of bond are examined in naming a mode's motion, so it may also stretch others.", "The lines are at their harmonic, transverse frequencies. Stability away from Γ wasn't calculated. Intensities are areas, averaged over directions and for a mole of the formula as it's written. A relative one has the largest as 100, and is null where symmetry forbids the line. Only the main shares of the kinetic energy are given.", "The remaining notes are on the crystal's structure and ground state.", "The gap in r²SCAN is typically 20 to 30% too narrow, by our tests."], "caution": "Some of these results are doubtful; see the notes after them.", "values": {"infrared_active_lines": 30, "strongest_line_cm-1": 1248, "its_intensity_km_per_mol": 892, "total_intensity_km_per_mol": 4794, "highest_polar_longitudinal_frequency_cm-1": 1354, "lines": [{"frequency_cm-1": 55, "symmetry": "Ag", "relative_intensity": null, "raman_active": true, "kinetic_energy": "O 40%, K 27%, S 19%"}, {"frequency_cm-1": 61, "symmetry": "Au", "relative_intensity": 0, "raman_active": false, "kinetic_energy": "O 44%, K 28%, Na 18%"}, {"frequency_cm-1": 64, "symmetry": "Ag", "relative_intensity": null, "raman_active": true, "kinetic_energy": "O 51%, K 22%, S 22%"}, {"frequency_cm-1": 71, "symmetry": "Ag", "relative_intensity": null, "raman_active": true, "kinetic_energy": "O 63%"}, {"frequency_cm-1": 77, "symmetry": "Au", "relative_intensity": 4, "raman_active": false, "kinetic_energy": "K 54%, O 41%"}, {"frequency_cm-1": 89, "symmetry": "Ag", "relative_intensity": null, "raman_active": true, "kinetic_energy": "K 45%, O 38%"}, {"frequency_cm-1": 90, "symmetry": "Au", "relative_intensity": 2, "raman_active": false, "kinetic_energy": "O 58%, K 22%"}, {"frequency_cm-1": 97, "symmetry": "Ag", "relative_intensity": null, "raman_active": true, "kinetic_energy": "O 42%, K 37%"}, {"frequency_cm-1": 98, "symmetry": "Au", "relative_intensity": 8, "raman_active": false, "kinetic_energy": "O 50%, Na 32%"}, {"frequency_cm-1": 107, "symmetry": "Ag", "relative_intensity": null, "raman_active": true, "kinetic_energy": "K 33%, O 31%, Na 26%"}, {"frequency_cm-1": 113, "symmetry": "Ag", "relative_intensity": null, "raman_active": true, "kinetic_energy": "O 56%, S 26%, K 15%", "motion": "shifts S₂O₇ groups"}, {"frequency_cm-1": 115, "symmetry": "Ag", "relative_intensity": null, "raman_active": true, "kinetic_energy": "Na 36%, O 30%, K 28%"}, {"frequency_cm-1": 120, "symmetry": "Au", "relative_intensity": 4, "raman_active": false, "kinetic_energy": "O 66%, Na 20%"}, {"frequency_cm-1": 126, "symmetry": "Au", "relative_intensity": 7, "raman_active": false, "kinetic_energy": "K 44%, O 34%"}, {"frequency_cm-1": 128, "symmetry": "Ag", "relative_intensity": null, "raman_active": true, "kinetic_energy": "O 74%", "motion": "turns S₂O₇ groups"}, {"frequency_cm-1": 129, "symmetry": "Ag", "relative_intensity": null, "raman_active": true, "kinetic_energy": "O 76%, S 16%", "motion": "turns S₂O₇ groups"}, {"frequency_cm-1": 141, "symmetry": "Au", "relative_intensity": 3, "raman_active": false, "kinetic_energy": "O 63%, S 17%, K 16%"}, {"frequency_cm-1": 151, "symmetry": "Ag", "relative_intensity": null, "raman_active": true, "kinetic_energy": "O 73%", "motion": "bends S₂O₇ groups"}, {"frequency_cm-1": 152, "symmetry": "Au", "relative_intensity": 1, "raman_active": false, "kinetic_energy": "O 80%", "motion": "bends S₂O₇ groups"}, {"frequency_cm-1": 171, "symmetry": "Au", "relative_intensity": 6, "raman_active": false, "kinetic_energy": "K 55%, O 30%"}, {"frequency_cm-1": 177, "symmetry": "Ag", "relative_intensity": null, "raman_active": true, "kinetic_energy": "K 56%, O 31%"}, {"frequency_cm-1": 199, "symmetry": "Ag", "relative_intensity": null, "raman_active": true, "kinetic_energy": "O 70%, Na 22%", "motion": "bends S₂O₇ groups"}, {"frequency_cm-1": 201, "symmetry": "Au", "relative_intensity": 0, "raman_active": false, "kinetic_energy": "O 87%", "motion": "bends S₂O₇ groups"}, {"frequency_cm-1": 217, "symmetry": "Au", "relative_intensity": 0, "raman_active": false, "kinetic_energy": "Na 80%"}, {"frequency_cm-1": 220, "symmetry": "Ag", "relative_intensity": null, "raman_active": true, "kinetic_energy": "Na 62%, O 28%"}, {"frequency_cm-1": 269, "symmetry": "Au", "relative_intensity": 12, "raman_active": false, "kinetic_energy": "Na 70%, O 28%"}, {"frequency_cm-1": 271, "symmetry": "Ag", "relative_intensity": null, "raman_active": true, "kinetic_energy": "Na 71%, O 27%"}, {"frequency_cm-1": 320, "symmetry": "Au", "relative_intensity": 0, "raman_active": false, "kinetic_energy": "O 94%", "motion": "bends S₂O₇ groups"}, {"frequency_cm-1": 321, "symmetry": "Ag", "relative_intensity": null, "raman_active": true, "kinetic_energy": "O 84%, S 16%", "motion": "bends S₂O₇ groups"}, {"frequency_cm-1": 327, "symmetry": "Au", "relative_intensity": 0, "raman_active": false, "kinetic_energy": "O 84%, S 15%", "motion": "bends S₂O₇ groups"}, {"frequency_cm-1": 328, "symmetry": "Ag", "relative_intensity": null, "raman_active": true, "kinetic_energy": "O 94%", "motion": "bends S₂O₇ groups"}, {"frequency_cm-1": 337, "symmetry": "Ag", "relative_intensity": null, "raman_active": true, "kinetic_energy": "O 86%", "motion": "bends S₂O₇ groups"}, {"frequency_cm-1": 338, "symmetry": "Au", "relative_intensity": 1, "raman_active": false, "kinetic_energy": "O 87%", "motion": "bends S₂O₇ groups"}, {"frequency_cm-1": 457, "symmetry": "Ag", "relative_intensity": null, "raman_active": true, "kinetic_energy": "O 99%", "motion": "bends S₂O₇ groups"}, {"frequency_cm-1": 461, "symmetry": "Au", "relative_intensity": 0, "raman_active": false, "kinetic_energy": "O 99%", "motion": "bends S₂O₇ groups"}, {"frequency_cm-1": 505, "symmetry": "Ag", "relative_intensity": null, "raman_active": true, "kinetic_energy": "O 95%", "motion": "bends S₂O₇ groups"}, {"frequency_cm-1": 507, "symmetry": "Au", "relative_intensity": 4, "raman_active": false, "kinetic_energy": "O 93%", "motion": "bends S₂O₇ groups"}, {"frequency_cm-1": 540, "symmetry": "Ag", "relative_intensity": null, "raman_active": true, "kinetic_energy": "O 79%, S 20%", "motion": "bends S₂O₇ groups"}, {"frequency_cm-1": 543, "symmetry": "Au", "relative_intensity": 2, "raman_active": false, "kinetic_energy": "O 81%, S 19%", "motion": "bends S₂O₇ groups"}, {"frequency_cm-1": 554, "symmetry": "Ag", "relative_intensity": null, "raman_active": true, "kinetic_energy": "O 76%, S 24%", "motion": "bends S₂O₇ groups"}, {"frequency_cm-1": 555, "symmetry": "Au", "relative_intensity": 3, "raman_active": false, "kinetic_energy": "O 77%, S 23%", "motion": "bends S₂O₇ groups"}, {"frequency_cm-1": 565, "symmetry": "Au", "relative_intensity": 90, "raman_active": false, "kinetic_energy": "S 49%, O 49%", "motion": "bends S₂O₇ groups"}, {"frequency_cm-1": 568, "symmetry": "Ag", "relative_intensity": null, "raman_active": true, "kinetic_energy": "S 50%, O 49%", "motion": "bends S₂O₇ groups"}, {"frequency_cm-1": 580, "symmetry": "Au", "relative_intensity": 11, "raman_active": false, "kinetic_energy": "O 79%, S 20%", "motion": "bends S₂O₇ groups"}, {"frequency_cm-1": 590, "symmetry": "Ag", "relative_intensity": null, "raman_active": true, "kinetic_energy": "O 81%, S 19%", "motion": "bends S₂O₇ groups"}, {"frequency_cm-1": 641, "symmetry": "Au", "relative_intensity": 2, "raman_active": false, "kinetic_energy": "O 80%, S 20%", "motion": "bends S₂O₇ groups"}, {"frequency_cm-1": 642, "symmetry": "Ag", "relative_intensity": null, "raman_active": true, "kinetic_energy": "O 79%, S 21%", "motion": "bends S₂O₇ groups"}, {"frequency_cm-1": 715, "symmetry": "Ag", "relative_intensity": null, "raman_active": true, "kinetic_energy": "O 80%, S 20%", "motion": "stretches S–O antisymmetrically"}, {"frequency_cm-1": 724, "symmetry": "Au", "relative_intensity": 27, "raman_active": false, "kinetic_energy": "O 62%, S 38%", "motion": "stretches S–O"}, {"frequency_cm-1": 739, "symmetry": "Au", "relative_intensity": 59, "raman_active": false, "kinetic_energy": "O 81%, S 19%", "motion": "stretches S–O antisymmetrically"}, {"frequency_cm-1": 751, "symmetry": "Ag", "relative_intensity": null, "raman_active": true, "kinetic_energy": "O 68%, S 32%", "motion": "stretches S–O"}, {"frequency_cm-1": 1043, "symmetry": "Ag", "relative_intensity": null, "raman_active": true, "kinetic_energy": "O 96%", "motion": "stretches S–O symmetrically"}, {"frequency_cm-1": 1044, "symmetry": "Au", "relative_intensity": 17, "raman_active": false, "kinetic_energy": "O 96%", "motion": "stretches S–O symmetrically"}, {"frequency_cm-1": 1092, "symmetry": "Au", "relative_intensity": 11, "raman_active": false, "kinetic_energy": "O 84%, S 16%", "motion": "stretches S–O symmetrically"}, {"frequency_cm-1": 1099, "symmetry": "Ag", "relative_intensity": null, "raman_active": true, "kinetic_energy": "O 84%, S 16%", "motion": "stretches S–O symmetrically"}, {"frequency_cm-1": 1233, "symmetry": "Ag", "relative_intensity": null, "raman_active": true, "kinetic_energy": "O 56%, S 44%", "motion": "stretches S–O antisymmetrically"}, {"frequency_cm-1": 1233, "symmetry": "Au", "relative_intensity": 38, "raman_active": false, "kinetic_energy": "O 56%, S 44%", "motion": "stretches S–O antisymmetrically"}, {"frequency_cm-1": 1248, "symmetry": "Au", "relative_intensity": 100, "raman_active": false, "kinetic_energy": "O 55%, S 45%", "motion": "stretches S–O antisymmetrically"}, {"frequency_cm-1": 1268, "symmetry": "Ag", "relative_intensity": null, "raman_active": true, "kinetic_energy": "O 55%, S 45%", "motion": "stretches S–O antisymmetrically"}, {"frequency_cm-1": 1278, "symmetry": "Ag", "relative_intensity": null, "raman_active": true, "kinetic_energy": "O 56%, S 44%", "motion": "stretches S–O antisymmetrically"}, {"frequency_cm-1": 1281, "symmetry": "Au", "relative_intensity": 41, "raman_active": false, "kinetic_energy": "O 55%, S 45%", "motion": "stretches S–O antisymmetrically"}, {"frequency_cm-1": 1300, "symmetry": "Au", "relative_intensity": 83, "raman_active": false, "kinetic_energy": "O 55%, S 45%", "motion": "stretches S–O antisymmetrically"}, {"frequency_cm-1": 1311, "symmetry": "Ag", "relative_intensity": null, "raman_active": true, "kinetic_energy": "O 54%, S 46%", "motion": "stretches S–O antisymmetrically"}]}, "structure": {"cell": {"a": 5.887, "b": 7.161, "c": 7.41, "alpha": 100.98, "beta": 90.63, "gamma": 95.45}, "sites": [["K", "2i", 0.2179, 0.2778, 0.4333], ["Na", "2i", 0.1952, 0.1516, 0.9003], ["S", "2i", 0.2808, 0.671, 0.9039], ["S", "2i", 0.2982, 0.7787, 0.3067], ["O", "2i", 0.1087, 0.8953, 0.3085], ["O", "2i", 0.1073, 0.8019, 0.8943], ["O", "2i", 0.2266, 0.4815, 0.7964], ["O", "2i", 0.2804, 0.6544, 0.4394], ["O", "2i", 0.2682, 0.6217, 0.1126], ["O", "2i", 0.4804, 0.1154, 0.6952], ["O", "2i", 0.4898, 0.2436, 0.1134]], "relaxed_in": "r²SCAN", "starting_structure": "a calculated one from the Materials Project"}, "ground_state": {"method": "r²SCAN", "program": "dft", "energy_above_hull_meV_per_atom": 0, "magnetic_order": "none"}, "notes_on_the_results": {"notes": ["The second strongest line, at 565 cm⁻¹, is 90% as strong as the strongest, so a small error could make them change places.", "The Born charges, as means over directions and each element's atoms, are 1.26 for K, 1.13 for Na, 3.27 for S and −1.28 for O. A line's dipole needn't follow from the mean Born charges, since their principal values run from −2.95 to −0.78 for O."]}, "run_times": {"this_property": ["r²SCAN DFPT Γ-point phonons, permittivity and Born charges with their ground state (22 atoms, 36 k-points, further k-points of its own for the field's response): 79 s on 16 vCPUs (AMD EPYC)."]}}